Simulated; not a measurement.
{"formula": "SrMg5Zn3", "space_group": "Cmcm", "property": "optical response and colour of a metal", "method": {"name": "r²SCAN", "program": "dft", "known_error": "In our tests on 21 metals, its reflectance near 633 nm missed the measured one by 4 percentage points in the median, but by 19 to 28 in copper, TiN and AuAl₂, and in an earlier test by 38 in VN."}, "notes": ["The spectrum is that of independent particles, without local fields or spin–orbit coupling. The free electrons' damping isn't calculated, but taken as 0.1 eV. The transitions between bands are smeared by 0.1 eV, and their lifetimes, which would smooth peaks and dips, are left out.", "A reflectance is a flat surface's at normal incidence, and the colour is that of its mirror reflection in daylight. They and ε are means over polarisations. The film is free-standing and has that mean ε, and the sunlight is AM1.5G. The sphere is far smaller than the wavelength, and a value for a range is a mean over photon energy.", "The lowest plasmon is taken as the first energy at which ε₁ rises through zero with an ε₂ under 2, or under 5 if that zero is sharp. The strongest peak of energy loss can lie far higher. Over 8 eV ε₁ often grazes zero, so the plasmon can be many eV wide, and another zero could have counted. Its energy hasn't been tested against measurement."], "values": {"unscreened_plasma_energy_of_free_electrons_eV": 4.37, "least_unscreened_plasma_energy_over_polarisations_eV": 3.75, "polarisation_of_plasmon_and_onset": "along a", "lowest_plasmon_eV": 10.72, "interband_onset_eV": null, "reflectance_percent": {"450 nm": 71, "550 nm": 72, "633 nm": 74, "650 nm": 74}, "permittivity_at_633_nm": {"ε1": -17, "ε2": 17}, "interband_ε2": {"0.5 eV": 137, "0.75 eV": 70, "1 eV": 39, "1.25 eV": 28, "1.5 eV": 25, "2 eV": 16, "3 eV": 7.4, "5 eV": 1.8}, "plasmonic_quality_−ε1/ε2_at_633_nm": 1.0, "colour_CIELAB": {"L*": 88, "a*": 2, "b*": 1, "C*": 2}, "sunlight_absorbed_by_an_opaque_piece_percent": 25, "daylight_through_a_10_nm_film_percent": 26, "width_of_hyperbolic_range_eV": 0.0, "absorption_of_a_small_sphere_in_water_um2_per_um3": {"400 to 700 nm": 15, "700 to 1350 nm": 3.5}, "mean_interband_ε2_from_800_to_2500_nm": 52}, "structure": {"cell": {"a": 4.509, "b": 13.91, "c": 13.404}, "sites": [["Sr", "4c", 0, 0.1583, 0.25], ["Mg", "4a", 0, 0, 0], ["Mg", "8f", 0, 0.2011, 0.5561], ["Mg", "8f", 0, 0.431, 0.1435], ["Zn", "4c", 0, 0.8729, 0.25], ["Zn", "8f", 0, 0.3918, 0.5559]], "relaxed_in": "r²SCAN", "starting_structure": "a calculated one from the Alexandria database"}, "ground_state": {"method": "r²SCAN", "program": "dft", "energy_above_hull_meV_per_atom": 64, "magnetic_order": "none"}, "notes_on_the_results": {"notes": ["The free electrons' plasma energy is 4.37 eV (5.2 along a, 3.8 along b and 4.0 along c). The plasmon is given for light polarised along a, where the crystal conducts best. With the transitions between bands, the lowest plasmon lies at 10.72 eV, where that polarisation's ε₁ rises through zero and ε₂, with the free electrons' part, is 0.28.", "For light polarised along a, the ε₂ of the transitions between bands is already over 1 at 0.3 eV, the lowest energy that is looked at, so no onset is given. A clear window, in which it stays under 1 just above the plasmon, is looked for only where the plasmon lies under 5 eV.", "The absorption of a small sphere of it in water has no strong, clear peak between 0.5 and 5 eV, but rises to 291 μm² per μm³ by 5 eV. The sphere's plasmon needs ε₁ near −3.5 and a small ε₂."]}, "run_times": {"this_property": ["r²SCAN single point with independent-particle optics (18 atoms, 180 k-points, 90-point k-mesh for the optics, 226 bands, k·p interpolation between the k-points): 1.8 min on 16 vCPUs (Intel Xeon)."]}}